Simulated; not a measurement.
{"formula": "Ag3IrF7", "space_group": "Cm", "property": "Mössbauer parameters", "of": {"nucleus": "193Ir"}, "method": {"name": "r²SCAN", "program": "dft", "known_error": "These runs use the DFT code's usual PAW data, as the ground state did."}, "notes": ["The hyperfine field rests on the calculated magnetic order, leaves out its orbital and dipolar parts, which can be as large, and isn't given as a value. It has hardly been tested at this nucleus, and may be several times off.", "Spin–orbit coupling is left out, which can move the gradients at and beside Ir. In our tests it moved some heavy elements' by next to nothing, and Bi's in Bi₂Se₃ by over half.", "The gradients are those of the magnetic state, whose order, uneven filling of the orbitals or slight distortion can give a site a gradient or an asymmetry that the structure's symmetry forbids.", "The gradient at Ir depends on how its open d shell is filled, which spin–orbit coupling, left out here, can change. In our tests on four salts of Fe with nearly degenerate d orbitals, the splittings were mostly 1.6 to 3 times too large.", "The remaining notes are on the crystal's structure and ground state.", "The magnetic orders were compared without spin–orbit coupling, which is strong on Ir, and can change which is lowest.", "r²SCAN can choose the wrong magnetic order, or give one to a crystal that really has none."], "caution": "The crystal's structure or ground state is in some doubt; see the notes after the results.", "values": {"sites": {"Ir": {"isomer_shift_mm_per_s": -1.81, "quadrupole_splitting_mm_per_s": -5.93, "Vzz_1e21_V_per_m2": -38.3, "asymmetry": 0.16, "Vzz_axis": "towards a neighbouring F", "contact_hyperfine_field_T": null}}}, "structure": {"cell": {"a": 8.263, "b": 7.497, "c": 5.935, "beta": 119.94}, "sites": [["Ag", "2a", 0, 0, 0], ["Ag", "4b", 0.0219, 0.2313, 0.4138], ["Ir", "2a", 0.5185, 0, 0.9295], ["F", "2a", 0.0332, 0, 0.6497], ["F", "2a", 0.3961, 0, 0.1457], ["F", "2a", 0.6548, 0, 0.7325], ["F", "4b", 0.1757, 0.3124, 0.1609], ["F", "4b", 0.3649, 0.1863, 0.7011]], "relaxed_in": "r²SCAN", "starting_structure": "a calculated one from the Alexandria database"}, "ground_state": {"method": "r²SCAN", "program": "dft", "energy_above_hull_meV_per_atom": 17, "magnetic_order": "ferromagnetic", "kind_of_order_is_decided_in_this_method": false}, "notes_on_the_results": {"notes": ["The parameters are for atoms at rest. Velocities are for the γ ray of 73 keV. The splitting has the sign of eQVzz, for the ground level's tabulated quadrupole moment Q of +751 mb (Stone, IAEA, INDC(NDS)-0833, 2021).", "At Ir the calculation gives a contact hyperfine field of −41.0 T, counted as positive along the crystal's net spin moment.", "By Löwdin's projections in the DFT code, Ir's d orbitals hold 6.76 electrons, and dxy + dx²−y² − (dxz + dyz)/2 − dz² is −0.63, with z along the axis of Vzz. These counts move charge from anions to cations, so they compare only between sites with like neighbours, and to about 0.03 electron. A positive imbalance makes Vzz more positive, but uneven p orbitals, which aren't counted, often outweigh it.", "The isomer shift is against Ir metal, from the density at the nucleus by a straight line that is fitted to the measured shifts of 7 sites. So few sites make the known error itself unsure, and five of them are complex ions, which we calculated in salts of our own choice.", "The remaining notes are on the crystal's structure and ground state.", "The magnetic order is undecided, since the lowest states are too close to rank with confidence.", "The gap depends on the order: in r²SCAN and on the same k-points, another state, with opposed spins and no net moment, has a gap that is 0.10 eV wider.", "Without a U, the gap in r²SCAN of a compound with moments on an open d shell can be several times too narrow.", "We don't give the band gap with spin–orbit coupling, which is in doubt."]}, "run_times": {"this_property": ["r²SCAN single point with electric field gradients (11 atoms, 288 k-points, spin-polarised): 3.6 min on 4 vCPUs (Intel Xeon).", "r²SCAN single point (11 atoms, 288 k-points, spin-polarised): 41 s on 16 vCPUs (AMD EPYC).", "Together these used 25 vCPU-minutes."]}}